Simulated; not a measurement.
{"title": "On fluorinated monoclinic HfO₂(-111), with 18.3 F per nm², one Hf atom takes 2 acac in exchange for the surface's halide", "sort": "ligand exchange", "process": "A model of a step in thermal atomic layer etching. Materials and reagents are varied systematically, so this pair needn't be a known or workable etch.", "surface": "fluorinated monoclinic HfO₂(-111), with 18.3 F per nm². The reacting atom is one of the top Hf atoms, chosen for its bonds to F. As prepared it has 5 F and 3 O as neighbours, of which 1 F is terminal. But the starting surface here is a rebuilt form that a search found, 1.19 eV below the prepared one in r²SCAN+rVV10, in which the Hf atom has already come out onto the surface, 6.3 Å from its site, and has 6 F as neighbours. An O and an F have also traded sites 8 Å from that atom, which gives 0.2 eV of that gain.", "notation": "Each energy is that of its equation's right side less the left, so it's negative where energy is released. What isn't in square brackets is a gas. acac is acetylacetonate.", "series": [{"series": "On fluorides and fluorinated surfaces, a metal atom takes 2 acac in exchange for the surface's halide", "what_changes": "the surface", "here": "fluorinated monoclinic HfO₂(-111), with 18.3 F per nm²"}, {"series": "On surfaces of HfO₂ that end in a halide, a metal atom takes 2 acac in exchange for the surface's halide", "what_changes": "the face or the site", "here": "fluorinated monoclinic HfO₂(-111), with 18.3 F per nm²"}, {"series": "On fluorinated monoclinic HfO₂(-111), with 18.3 F per nm², one Hf atom takes 2 of an anionic ligand in exchange for the surface's halide", "what_changes": "the ligand", "here": "acac"}, {"series": "On fluorinated monoclinic HfO₂(-111), with 18.3 F per nm², one Hf atom takes one acac after another", "what_changes": "their number", "here": 2}], "method": {"slab": "The slab was cut from the bulk crystal, with 3 trilayers, of which the lowest is held. Some of the top layer's O were each exchanged for two F, at places that were sought with the learned potential PET-MAD and ranked in r²SCAN+rVV10. That layer is an oxyfluoride, with about a quarter of the F below the surface. Its back has the same ending, which is held too. For this record DFT relaxed all but the 48 held atoms of the slab's 132 (Hf₃₆O₄₈F₄₈), in a periodic cell of 11.87 by 12.09 Å at 114° (1.31 nm²) that is 30 Å high.", "dft": "Plane-wave PAW DFT in our DFT code, with a cutoff of 570 eV (around which the plane waves fade out), the Γ point alone, Gaussian smearing of 0.02 eV and a dipole correction. Each gas is one molecule in a box, at the same cutoff. Structures were converged on r²SCAN+rVV10's own forces, to 0.03 eV/Å unless a doubt says otherwise, by our optimiser, in which a learned potential only chooses the next point. Each energy is then a single point with a search for lower electronic states, magnetic ones included. The values in HSE06-D3(BJ), rev-vdW-DF2, RPBE and ωB97M-V are such single points on r²SCAN+rVV10's structures, and not those methods' own minima or saddles. RPBE has no dispersion term, so can put a state that dispersion binds, as it does a large adsorbed molecule, far too high.", "search": "Each changed surface was searched with the potential PET-MAD-S 1.6, learned from r²SCAN without spin, with D3(BJ) added, in 528 to 816 relaxations from random starts, short hot dynamics, ligands placed anew and hops of anions. Only forms in which every ligand is whole and bonded to the reacting atom, and no other metal atom has moved by over 1.6 Å, were counted. Those counts include a deeper search, from new starts and with more moves of anions, for the starting surface, the surface with 1 acac on its Hf atom and 1 F fewer, the surface with 2 acac on its Hf atom and 2 F fewer and the surface without its Hf atom and 4 F. The prepared surface stays the start unless DFT puts another form over 0.1 eV lower. A further search began from a form of the state before that DFT had relaxed. More starts were then made from these states' forms and their relatives' (with other ligands, or more or fewer, on this slab or a like one), and most were first relaxed and ranked with a second learned potential. Such a start led DFT to the given form of [the starting surface], [the surface with 1 acac on its Hf atom and 1 F fewer], [the surface with 2 acac on its Hf atom and 2 F fewer] and [the surface without its Hf atom and 4 F]. This record's counts and times leave out that ranking, and the starts that weren't kept. Molecules' shapes and spins were searched with the learned potential OrbMol-v2. DFT relaxed the lowest one or few of each, and its own lowest is given. A lower form may exist."}, "known_errors": ["This sort missed our check against the temperatures at which chlorosilanes and TiCl₄ begin to etch fluoride powders, which tests only an order. Over 17 cases, the energy of an atom's whole removal from one flat face in r²SCAN+rVV10 put 28 of 38 like pairs (74%) in the measured order, where the mark was 75% and chance gives 50%. Those cases rest on seven slabs, and no other ligand or sort of surface was tested.", "A search with twice the effort and another seed led DFT to a form of one of the changed surfaces over 0.1 eV lower in 11 of 46 repeated cases (by up to 1.33 eV). Those repeats were made without any deeper search. On halides, slabs with 1.5 to 2.1 times the atoms changed 12 cases' energies by 0.076 eV on average (2.1% of their mean size), and by at most 0.22. VASP, on the same structures and where it found the same total moments, changed 26 cases' energies by 0.035 eV on average (1.3% of their mean size), and by at most 0.18. A finer k-mesh changed 24 cases' energies by 0.007 eV on average (0.2% of their mean size), and by at most 0.08.", "With two or more ligands on the atom, one search alone can miss a far lower form. ", "Molecules and crystals passed our check of the changes between like cases, against measured or tabulated enthalpies, which include the vibrations that these energies lack. r²SCAN+rVV10's mean errors, with their shares of the enthalpies' mean size, were 0.17 eV (5%) for 19 sublimations of halides, 0.10 eV (9%) for 13 gaseous dimers and adducts, 0.31 eV (33%) for 9 gas reactions that each exchange two to four F for Cl (half of it from InF₃ alone) and 0.33 eV (35%) for 4 reactions that form gaseous acetylacetonates. In the first two groups its values mostly lie above the enthalpies. On r²SCAN+rVV10's structures the four shares were 4, 8, 50 and 52% in HSE06-D3(BJ); 11, 10, 39 and 46% in rev-vdW-DF2; 43, 42, 41 and 53% in RPBE; 4, 5, 35 and 24% in ωB97M-V.", "Energies are electronic ones, extrapolated to no smearing, with no zero-point, thermal or entropy terms and no spin–orbit coupling. They hold for this slab and coverage, and the slab's size wasn't varied for this case.", "These are differences between minima. No barrier was calculated, nor any decomposition of the ligands, and each gas is the one written molecule, though some would condense or form larger ones."], "doubts": ["Some of these results are doubtful; see the notes after them."], "values": [{"quantity": "energy to take up the last ligand from its acid", "definition": "[the surface with 1 acac on its Hf atom and 1 F fewer] + Hacac → [the surface with 2 acac on its Hf atom and 2 F fewer] + HF", "eV": {"r²SCAN+rVV10": -0.6, "HSE06-D3(BJ)": -0.74, "rev-vdW-DF2": -0.44, "RPBE": 0.4, "ωB97M-V": -0.69}, "agreement": "The 4 methods with dispersion agree on the sign, and span 0.30 eV, or 50% of r²SCAN+rVV10's value. RPBE, without dispersion, has the opposite sign to r²SCAN+rVV10."}, {"quantity": "energy for the atom to leave with its ligands", "definition": "[the surface with 2 acac on its Hf atom and 2 F fewer] → [the surface without its Hf atom and 4 F] + HfF₂(acac)₂", "eV": {"r²SCAN+rVV10": 3.89, "HSE06-D3(BJ)": 3.82, "rev-vdW-DF2": 3.0, "RPBE": 0.18, "ωB97M-V": 3.98}, "agreement": "The 4 methods with dispersion agree on the sign, and span 0.98 eV, or 25% of r²SCAN+rVV10's value. RPBE, without dispersion, has the same sign as r²SCAN+rVV10."}, {"quantity": "energy for the atom to leave as its plain halide", "definition": "[the starting surface] → [the surface without its Hf atom and 4 F] + HfF₄", "eV": {"r²SCAN+rVV10": 2.78, "HSE06-D3(BJ)": 2.59, "rev-vdW-DF2": 2.19, "RPBE": 1.03, "ωB97M-V": 2.87}, "agreement": "The 4 methods with dispersion agree on the sign, and span 0.68 eV, or 24% of r²SCAN+rVV10's value. RPBE, without dispersion, has the same sign as r²SCAN+rVV10."}, {"quantity": "energy of the whole removal from this site", "definition": "[the starting surface] + 2 Hacac → [the surface without its Hf atom and 4 F] + HfF₂(acac)₂ + 2 HF", "eV": {"r²SCAN+rVV10": 2.2, "HSE06-D3(BJ)": 2.03, "rev-vdW-DF2": 1.84, "RPBE": 1.21, "ωB97M-V": 2.11}, "agreement": "The 4 methods with dispersion agree on the sign, and span 0.36 eV, or 16% of r²SCAN+rVV10's value. RPBE, without dispersion, has the same sign as r²SCAN+rVV10."}, {"quantity": "energy to take up the last ligand from another reagent", "definition": "[the surface with 1 acac on its Hf atom and 1 F fewer] + Sn(acac)₂ → [the surface with 2 acac on its Hf atom and 2 F fewer] + SnF(acac)", "eV": {"r²SCAN+rVV10": -0.83, "HSE06-D3(BJ)": -0.96, "rev-vdW-DF2": -0.7, "RPBE": -0.16, "ωB97M-V": -0.84}, "agreement": "The 4 methods with dispersion agree on the sign, and span 0.26 eV, or 31% of r²SCAN+rVV10's value. RPBE, without dispersion, has the same sign as r²SCAN+rVV10."}, {"quantity": "energy of the whole removal from this site by that reagent", "definition": "[the starting surface] + 2 Sn(acac)₂ → [the surface without its Hf atom and 4 F] + HfF₂(acac)₂ + 2 SnF(acac)", "eV": {"r²SCAN+rVV10": 1.74, "HSE06-D3(BJ)": 1.58, "rev-vdW-DF2": 1.31, "RPBE": 0.07, "ωB97M-V": 1.81}, "agreement": "The 4 methods with dispersion agree on the sign, and span 0.50 eV, or 29% of r²SCAN+rVV10's value. RPBE, without dispersion, has the same sign as r²SCAN+rVV10."}], "notes": ["With 1 acac, 1 of the surface's own O has changed site. That state's energy includes this, on which the methods can differ much.", "With 2 acac, 1 of the surface's own O has changed site. That state's energy includes this, on which the methods can differ much."], "states": {"about": "All of these are r²SCAN+rVV10's, unless a key names another method. An atom's number is its place in the cell, and a bonded neighbour is any atom within about 1.3 times the sum of the covalent radii. A slab's gap and edges are those of the whole thin slab at its k-points, surface states and underside included, so they aren't the material's own. Where a molecule has no bound empty level, its LUMO is a state of its box. The dipole is the whole cell's, and is positive where its positive end is on top. Numbers differ from state to state. Positions are those of the reacting atom, its ligands and their bonded neighbours, or of the atoms around a vacancy, with the vacuum along +z.", "each": [{"state": "the starting surface", "formula": "Hf₃₆O₄₈F₄₈", "other_starts_relaxed_by_dft_lie_higher_by_eV": [0.22, 0.35, 0.62, 0.67, 0.68, 0.76, 0.77, 0.9, 1.19], "bonded_neighbours_Å": {"Hf112": "F127 1.88, F131 1.89, F95 1.89, F125 2.19, F130 2.20, F128 2.22"}, "bonds_that_tie_it_to_the_surface_Å": {"Hf112": [2.19, 2.2, 2.22]}, "bader_charges_e": {"Hf112": 2.85}, "gap_eV": {"r²SCAN+rVV10": 5.09, "HSE06-D3(BJ)": 6.27}, "band_edges_from_the_vacuum_eV": {"r²SCAN+rVV10": {"highest_filled": -9.91, "lowest_empty": -4.83}, "HSE06-D3(BJ)": {"highest_filled": -10.78, "lowest_empty": -4.51}}, "dipole_e_Å": -0.24, "positions_Å": "F95 0.26 -3.77 18.75; Hf112 -0.50 -2.18 18.07; F125 -1.22 -0.74 16.59; F127 -1.98 -1.86 19.19; F128 0.85 -2.43 16.33; F130 -1.84 -3.41 16.84; F131 0.70 -0.86 18.68"}, {"state": "the surface with 1 acac on its Hf atom and 1 F fewer", "formula": "Hf₃₆C₅H₇O₅₀F₄₇", "other_starts_relaxed_by_dft_lie_higher_by_eV": [0.24, 0.46, 0.5, 0.52, 1.11, 1.77, 1.84, 1.84, 1.85], "bonded_neighbours_Å": {"Hf111": "F130 1.89, F124 2.08, F129 2.09, F127 2.15, O132 2.01, O138 2.03"}, "bonds_that_tie_it_to_the_surface_Å": {"Hf111": [2.08, 2.09, 2.15]}, "ligands'_bonds_to_metal_atoms_Å": ["acac: O132–Hf111 2.01, O138–Hf111 2.03"], "rise_from_its_starting_place_Å": -0.11, "bader_charges_e": {"Hf111": 2.84, "O132": -1.24, "O138": -1.24, "sum over the ligands": -0.51}, "gap_eV": {"r²SCAN+rVV10": 3.69, "HSE06-D3(BJ)": 4.52}, "dipole_e_Å": 1.12}, {"state": "the surface with 2 acac on its Hf atom and 2 F fewer", "formula": "Hf₃₆C₁₀H₁₄O₅₂F₄₆", "other_starts_relaxed_by_dft_lie_higher_by_eV": [0.07, 0.16, 0.16, 0.29, 0.42, 1.78, 1.84, 1.96, 1.96], "bonded_neighbours_Å": {"Hf111": "O137 2.06, O145 2.06, O151 2.07, O131 2.07, F127 2.12, F129 2.16, F124 2.16"}, "bonds_that_tie_it_to_the_surface_Å": {"Hf111": [2.12, 2.16, 2.16]}, "ligands'_bonds_to_metal_atoms_Å": ["acac: O131–Hf111 2.07, O137–Hf111 2.06", "acac: O145–Hf111 2.06, O151–Hf111 2.07"], "rise_from_its_starting_place_Å": -0.07, "bader_charges_e": {"Hf111": 2.82, "O131": -1.23, "O137": -1.23, "O145": -1.24, "O151": -1.23, "sum over the ligands": -1.12}, "gap_eV": {"r²SCAN+rVV10": 3.66, "HSE06-D3(BJ)": 4.49}, "band_edges_from_the_vacuum_eV": {"r²SCAN+rVV10": {"highest_filled": -6.44, "lowest_empty": -2.78}, "HSE06-D3(BJ)": {"highest_filled": -6.92, "lowest_empty": -2.43}}, "dipole_e_Å": 1.31, "positions_Å": "Hf111 -0.33 -1.97 18.01; F124 -1.07 -0.66 16.45; F127 0.85 -2.44 16.31; F129 -1.66 -3.17 16.80; O131 1.58 -2.00 18.80; C132 2.43 -2.96 18.83; C133 3.85 -2.57 19.05; C134 2.06 -4.30 18.70; C135 0.72 -4.70 18.76; C136 0.34 -6.14 18.80; O137 -0.25 -3.86 18.84; H138 4.12 -1.78 18.34; H139 4.53 -3.41 18.96; H140 3.93 -2.12 20.05; H141 2.83 -5.05 18.66; H142 -0.21 -6.35 19.72; H143 1.20 -6.79 18.72; H144 -0.35 -6.35 17.98; O145 -2.16 -1.75 18.94; C146 -2.91 -0.70 18.96; C147 -4.38 -0.96 19.04; C148 -2.40 0.59 18.92; C149 -1.03 0.86 18.90; C150 -0.50 2.25 18.98; O151 -0.15 -0.07 18.81; H152 -4.66 -1.62 18.22; H153 -4.60 -1.51 19.97; H154 -4.96 -0.05 19.00; H155 -3.09 1.42 18.95; H156 0.32 2.29 19.70; H157 -0.08 2.51 18.01; H158 -1.28 2.96 19.25"}, {"state": "Hacac", "formula": "C₅H₈O₂", "bonded_neighbours_Å": {"H1": "O8 1.03"}, "bader_charges_e": {"H1": 0.65, "O8": -1.2}}, {"state": "HF", "formula": "HF", "bonded_neighbours_Å": {"H1": "F2 0.92"}, "bader_charges_e": {"H1": 0.72, "F2": -0.72}}, {"state": "the surface without its Hf atom and 4 F", "formula": "Hf₃₅O₄₈F₄₄", "other_starts_relaxed_by_dft_lie_higher_by_eV": [0.29, 0.32, 0.35, 0.35, 0.69, 0.93, 1.0, 1.0, 1.02, 1.18], "bonded_neighbours_Å": {"F124": "Hf105 1.89", "F126": "Hf111 1.89", "F121": "Hf103 1.89", "Hf105": "F124 1.89, F100 2.22, O93 2.11, O110 2.14, O88 2.18, O86 2.21, O80 2.23", "F123": "Hf106 1.90", "Hf112": "F127 1.87, F116 2.10, F99 2.22, F113 2.43, O85 2.05, O110 2.12, O88 2.14", "Hf106": "F123 1.90, F119 2.18, O89 2.10, O108 2.12, O85 2.14, O91 2.23, O79 2.27"}, "gap_eV": {"r²SCAN+rVV10": 5.04, "HSE06-D3(BJ)": 6.23}, "dipole_e_Å": -0.01, "positions_Å": "Hf105 -3.50 9.35 14.50; Hf106 2.61 13.06 14.53; Hf112 -0.61 10.79 15.18; F121 -6.46 10.78 16.63; F123 2.82 12.85 16.41; F124 -3.72 9.42 16.38; F126 -7.11 7.24 16.94"}, {"state": "HfF₂(acac)₂", "formula": "HfC₁₀H₁₄O₄F₂", "bonded_neighbours_Å": {"Hf1": "F2 1.92, F3 1.92, O4 2.08, O24 2.08, O10 2.16, O18 2.16"}, "bader_charges_e": {"Hf1": 2.81, "F2": -0.72, "F3": -0.72, "O4": -1.26, "O10": -1.26, "O18": -1.26, "O24": -1.26}, "homo_lumo_gap_eV": {"r²SCAN+rVV10": 3.67, "HSE06-D3(BJ)": 4.49}, "positions_Å": "Hf1 9.68 7.57 11.35; F2 10.94 6.13 11.23; F3 8.15 6.63 12.02; O4 10.15 8.31 13.24; C5 10.85 9.28 13.69; C6 10.76 9.50 15.17; C7 11.67 10.09 12.90; C8 11.84 9.88 11.52; C9 12.80 10.74 10.75; O10 11.24 8.98 10.86; H11 11.38 10.32 15.51; H12 11.04 8.58 15.68; H13 9.72 9.70 15.43; H14 12.23 10.87 13.38; H15 13.56 10.11 10.31; H16 13.27 11.50 11.37; H17 12.26 11.22 9.93; O18 8.48 9.35 11.08; C19 8.05 9.97 10.06; C20 7.34 11.26 10.33; C21 8.20 9.51 8.75; C22 8.78 8.28 8.43; C23 8.85 7.81 7.02; O24 9.29 7.49 9.30; H25 7.02 11.76 9.42; H26 8.00 11.92 10.89; H27 6.48 11.06 10.96; H28 7.80 10.10 7.94; H29 8.40 8.51 6.32; H30 8.34 6.84 6.94; H31 9.89 7.64 6.75"}, {"state": "HfF₄", "formula": "HfF₄", "bonded_neighbours_Å": {"Hf1": "F5 1.89, F2 1.89, F4 1.89, F3 1.89"}, "bader_charges_e": {"Hf1": 2.78, "F5": -0.69}}, {"state": "Sn(acac)₂", "formula": "SnC₁₀H₁₄O₄", "bonded_neighbours_Å": {"Sn1": "O8 2.15, O22 2.15, O2 2.26, O16 2.26"}, "bader_charges_e": {"Sn1": 1.45, "O22": -1.25}}, {"state": "SnF(acac)", "formula": "SnC₅H₇O₂F", "bonded_neighbours_Å": {"Sn1": "F2 1.96, O9 2.13, O3 2.13"}, "bader_charges_e": {"Sn1": 1.44, "F2": -0.76, "O9": -1.25}}]}, "notes_on_the_results": {"doubts": ["In the surface with 2 acac on its Hf atom and 2 F fewer the ligands come within 2.8 Å of their periodic images, so its energy is that of a crowded layer.", "In the surface with 2 acac on its Hf atom and 2 F fewer, 4 atoms that lay over 6 Å from the site have moved by over 0.9 Å, so its energy includes a wider rearrangement, and may depend on the cell."]}, "run_times": ["r²SCAN+rVV10 relaxation in our DFT code, with the learned potential PET-MAD choosing the steps, 46 runs (127 to 158 atoms): 49 to 432 s each on 16 vCPUs (AMD EPYC, AMD EPYC 9755, Intel Xeon).", "r²SCAN+rVV10 single point in our DFT code, with a search for lower electronic states, 46 runs (127 to 158 atoms): 107 to 478 s each on 16 vCPUs (AMD EPYC, AMD EPYC 9755, Intel Xeon).", "search for low forms with the learned potential PET-MAD and D3(BJ), 12 runs (127 to 158 atoms): 1,210 to 7,821 s each on 16 vCPUs (AMD EPYC, Intel Xeon).", "search for low forms with the learned potential PET-MAD and D3(BJ), 2 runs (132 atoms): 2,645 to 3,143 s each on 32 vCPUs (AMD EPYC).", "rev-vdW-DF2 single point in our DFT code, with a search for lower electronic states, 5 runs (127 to 158 atoms): 71 to 225 s each on 16 vCPUs (AMD EPYC, AMD EPYC 9755).", "RPBE single point in our DFT code, with a search for lower electronic states, 5 runs (127 to 158 atoms): 51 to 153 s each on 16 vCPUs (AMD EPYC, AMD EPYC 9755).", "HSE06-D3(BJ) single point in our DFT code, with a search for lower electronic states, 5 runs (127 to 158 atoms): 23 to 27 s each on one H100.", "ωB97M-V single point in our DFT code, with a search for lower electronic states, 5 runs (127 to 158 atoms): 56 to 78 s each on one H100.", "search for a molecule's low forms with the learned potential OrbMol-v2, 6 runs (2 to 31 atoms): 16 to 932 s each on 8 vCPUs (AMD EPYC, Intel Xeon).", "r²SCAN+rVV10 relaxation of a molecule in our DFT code, with the learned potential OrbMol-v2 choosing the steps, 6 runs (2 to 31 atoms): 12 to 823 s each on 16 vCPUs (AMD EPYC).", "r²SCAN+rVV10 single point of a molecule in our DFT code, with a search for lower electronic states, 4 runs (2 to 16 atoms): 32 to 57 s each on 8 vCPUs (AMD EPYC).", "rev-vdW-DF2 single point of a molecule in our DFT code, with a search for lower electronic states, 4 runs (2 to 16 atoms): 18 to 34 s each on 8 vCPUs (AMD EPYC).", "RPBE single point of a molecule in our DFT code, with a search for lower electronic states, 4 runs (2 to 16 atoms): 9 to 20 s each on 8 vCPUs (AMD EPYC).", "HSE06-D3(BJ) single point of a molecule in our DFT code, with a search for lower electronic states, 5 runs (5 to 31 atoms): 11 to 19 s each on one H200.", "ωB97M-V single point of a molecule in our DFT code, with a search for lower electronic states, 4 runs (15 to 31 atoms): 21 to 32 s each on one H200.", "HSE06-D3(BJ) single point of a molecule in our DFT code, with a search for lower electronic states (2 atoms): 19 s on 8 vCPUs (AMD EPYC).", "ωB97M-V single point of a molecule in our DFT code, with a search for lower electronic states (2 atoms): 66 s on 8 vCPUs (AMD EPYC).", "r²SCAN+rVV10 single point of a molecule in our DFT code, with a search for lower electronic states, 2 runs (29 to 31 atoms): 47 to 74 s each on 16 vCPUs (AMD EPYC).", "rev-vdW-DF2 single point of a molecule in our DFT code, with a search for lower electronic states, 2 runs (29 to 31 atoms): 32 to 45 s each on 16 vCPUs (AMD EPYC).", "RPBE single point of a molecule in our DFT code, with a search for lower electronic states, 2 runs (29 to 31 atoms): 17 to 28 s each on 16 vCPUs (AMD EPYC).", "ωB97M-V single point of a molecule in our DFT code, with a search for lower electronic states (5 atoms): 17 s on one H100."]}